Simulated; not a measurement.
{"what": "The passage of one Zn atom through monolayer 1H-MoSe₂ with one Se vacancy in the upper face.", "series": ["Metals through monolayer 1H-MoSe₂ with one Se vacancy in the upper face (the metal changes)", "Zn through openings in monolayer 1H-MoSe₂ (the opening changes)", "Zn through sheets with one chalcogen vacancy in the upper face (the sheet changes)"], "method": "Plane-wave PAW DFT in our DFT code, with a smooth cutoff about 450 eV, Gaussian smearing of 0.01 eV, a dipole correction and a search for lower electronic states at each minimum and top. Structures, and every value that names no other method, are from r²SCAN+rVV10 on Γ alone, at its own lattice constant. The values of HSE06+rVV10, rev-vdW-DF2, RPBE are single points at those structures, and not their own minima or saddles. HSE06's rVV10 has our DFT code's own fitted damping. RPBE has no dispersion. Each value under energies includes the change that r²SCAN+rVV10 gave on a Γ-centred 3×3 k-mesh. The periodic cell is neutral, with one guest, and the sheet free-standing, with no substrate, metal film or field. Energies are static, with no zero-point or thermal terms, and with collinear spin and no spin–orbit coupling.", "search": "The learned potential PET-MAD-S 1.6 proposed the structures: it dropped the atom on up to ten spots of each face (or of one, where they're alike) and put it at 16 random places in the sheet, all within 2.5 Å of the defect's middle, and relaxed 14 ways through, of which 3 had their minima relaxed in DFT. The minima and tops given here were then relaxed in r²SCAN+rVV10, with every atom free and the cell fixed, the tops by a climbing elastic band. The atom was also dropped into the widest channel in r²SCAN+rVV10 itself. The path is the lowest over all those hops, which may be joined through copies by symmetry. Hops that looked far lower than the highest weren't climbed. No path was tried on which the atom stays behind in place of one of the sheet's, so a lower route may exist.", "lab_check": "The barriers are unchecked, as we found no measured one for a metal's passage through a known opening. Against related measurements, mostly on supported sheets or bulk crystals, r²SCAN+rVV10 missed two of our marks. Taking a top under the free atom's energy plus 0.3 eV as passable, it gave 4 of 5 reported outcomes (3 of them inferred with DFT's help), but not the only one that was blocked, Au at bilayer silica. For K on graphene it gave a binding 46% (0.46 eV) stronger, and a height just over 7% lower, than those on graphite, against marks of 25% and 7%. It met our marks on 6 bond lengths in graphene's holes (1.2% off on average; 4 are EXAFS fits of N-doped carbon powders) and on adatoms' sites and magnetism (5 of 6 right, but not Co's site).", "known_errors": "The search can miss a lower path or minimum. A second one, with other random starts and twice the effort, moved 5 of 58 random cases' barriers by over 0.1 eV: one down by 0.4 eV (53%), and four up by 8 to 14%. Another learned potential led DFT to a barrier over 0.1 eV lower in 2 of 27 (by 4 to 5%), and to such a deeper minimum in 1 of 28 (by 7% of its binding). Cells about twice as large moved 10 barriers by 0.05 eV on average (1.5% of their mean, but 45% of the smallest), and their binding energies by up to 7%, though the cases that depend most on the k-mesh weren't among them. In 4 cases VASP, on the same structures, differed by up to 0.02 eV in the barrier (at most 8%) and up to 0.13 eV in the binding energy (29% of that one).", "definitions": "A minimum counts if the guest has pulled none of the sheet's atoms from its place and lies within 3.3 Å of the defect's axis, or else only where no other was found. A landing is the lowest such one that an atom dropped from that side relaxed into, which can lie within the sheet, or at which the proposed paths stopped at over 2.2 Å from the middle on that side, if the way from there has the same top. A barrier is the path's top over that landing, so it leaves out the energy to get away again afterwards. The binding energy is the free atom's and the empty sheet's, less that of the deepest minimum that counts, which needn't lie on the path. A height is over the sheet's middle plane, as that lies about the atom. The solid metal is hcp Zn.", "empty_sheet": {"cell": "Mo27Se53", "unstrained_lattice_constant_A": 3.304, "faces_are_alike": false, "widest_straight_channel_radius_to_the_nuclei_A": 1.83, "cell_moment_muB": {"r²SCAN+rVV10": 0.0, "HSE06+rVV10": 0.0, "rev-vdW-DF2": 0.0, "RPBE": 0.0}, "highest_filled_and_lowest_empty_level_from_the_upper_vacuum_eV": {"r²SCAN+rVV10": [-5.6, -4.42], "HSE06+rVV10": [-5.84, -4.23]}, "about": "This is the lowest form that was found from starts near the plain cut. One whose atoms have hopped to other sites could be lower.", "largest_move_as_the_opening_relaxed_A": 0.16}, "free_atom_moment_muB": {"r²SCAN+rVV10": 0.0, "HSE06+rVV10": 0.0, "rev-vdW-DF2": 0.0, "RPBE": 0.0}, "energies": {"barrier_from_above_eV": {"r²SCAN+rVV10": 3.86, "HSE06+rVV10": 3.96, "rev-vdW-DF2": 3.91, "RPBE": 4.06}, "barrier_from_below_eV": {"r²SCAN+rVV10": 2.72, "HSE06+rVV10": 2.56, "rev-vdW-DF2": 3.31, "RPBE": 3.7}, "binding_energy_eV": {"r²SCAN+rVV10": 1.34, "HSE06+rVV10": 1.62, "rev-vdW-DF2": 0.74, "RPBE": 0.21}, "top_over_the_free_atom_eV": {"r²SCAN+rVV10": 2.52, "HSE06+rVV10": 2.34, "rev-vdW-DF2": 3.17, "RPBE": 3.85}, "deepest_minimum_over_the_solid_metal_eV": {"r²SCAN+rVV10": 0.35}, "top_over_the_solid_metal_eV": {"r²SCAN+rVV10": 4.21}, "deepest_minimum_over_an_adatom_on_the_perfect_sheet_eV": {"r²SCAN+rVV10": -1.14, "HSE06+rVV10": -1.39, "rev-vdW-DF2": -0.59, "RPBE": -0.35}, "top_over_an_adatom_on_the_perfect_sheet_eV": {"r²SCAN+rVV10": 2.72, "HSE06+rVV10": 2.57, "rev-vdW-DF2": 3.32, "RPBE": 3.71}}, "agreement": {"barrier_from_above": "The 4 functionals span 0.20 eV (5% of r²SCAN+rVV10's value), and agree on the sign.", "binding_energy": "The 4 functionals span 1.41 eV (105% of r²SCAN+rVV10's value), and agree on the sign.", "top_over_the_free_atom": "The 4 functionals span 1.51 eV (60% of r²SCAN+rVV10's value), and agree on the sign."}, "rates": {"about": "log₁₀ of the passages a second of an atom at the upper landing, by Arrhenius's law with an assumed, and not calculated, attempt frequency of 10¹³ per second. It leaves out getting away on the far side, and the atom's leaving by easier ways.", "at_100_C": {"r²SCAN+rVV10": -39.1, "HSE06+rVV10": -40.5, "rev-vdW-DF2": -39.8, "RPBE": -41.8, "spread_in_decades": 2.7}, "at_400_C": {"r²SCAN+rVV10": -15.9, "HSE06+rVV10": -16.6, "rev-vdW-DF2": -16.3, "RPBE": -17.4, "spread_in_decades": 1.5}}, "landing_from_above": {"height_A": 1.72, "nearest_neighbours_A": {"Mo": [2.61, 2.62, 2.62]}, "guest_hirshfeld_moment_muB": 0.17, "guest_bader_charge_e": 0.25, "largest_move_of_a_sheet_atom_A": 0.14, "cell_moment_muB": {"r²SCAN+rVV10": 2.0, "HSE06+rVV10": 2.0, "rev-vdW-DF2": 2.0, "RPBE": 2.0}, "highest_filled_and_lowest_empty_level_from_the_upper_vacuum_eV": {"r²SCAN+rVV10": [-5.22, -4.4], "HSE06+rVV10": [-5.59, -4.2]}}, "landing_from_below": {"height_A": -4.35, "nearest_neighbours_A": {"Se": [3.28, 3.29, 3.32]}, "guest_hirshfeld_moment_muB": 0.0, "guest_bader_charge_e": 0.08, "largest_move_of_a_sheet_atom_A": 0.03, "cell_moment_muB": {"r²SCAN+rVV10": 0.0, "HSE06+rVV10": 0.0, "rev-vdW-DF2": 0.0, "RPBE": 0.0}, "highest_filled_and_lowest_empty_level_from_the_upper_vacuum_eV": {"r²SCAN+rVV10": [-5.57, -4.42], "HSE06+rVV10": [-5.76, -4.24]}}, "top_of_the_path": {"height_A": -0.06, "nearest_neighbours_A": {"Se": [2.37, 2.4], "Mo": [2.43, 2.52, 2.69]}, "guest_hirshfeld_moment_muB": 0.13, "guest_bader_charge_e": 0.33, "sheet_bonds_opened": ["Mo–Se from 2.52 to 4.09 Å", "Mo–Se from 2.51 to 4.17 Å"], "sheet_bonds_made": ["Mo–Se from 4.05 to 2.60 Å", "Mo–Se from 4.09 to 2.67 Å"], "largest_move_of_a_sheet_atom_A": 1.53, "cell_moment_muB": {"r²SCAN+rVV10": 2.0, "HSE06+rVV10": 2.0, "rev-vdW-DF2": 2.0, "RPBE": 2.0}, "highest_filled_and_lowest_empty_level_from_the_upper_vacuum_eV": {"r²SCAN+rVV10": [-5.3, -4.93], "HSE06+rVV10": [-5.58, -4.78]}, "energy_of_bending_the_sheet_alone_eV": 4.66}, "path": {"about": "From above to below, in r²SCAN+rVV10, without the finer mesh. Energies count from the landing from above, and the images' include the smearing's entropy.", "steps": [{"minimum_eV": 0.0, "height_A": 1.72, "nearest_neighbours_A": {"Mo": [2.61, 2.62, 2.62]}}, {"hop": "climbed", "top_eV": 3.83, "images_height_A": [1.72, 1.8, 1.67, 1.48, 1.19, 0.61, -0.06, -0.6, -1.09], "images_eV": [0.0, 0.45, 1.79, 2.64, 2.85, 3.46, 3.83, 3.76, 3.23], "images_cell_moment_muB": [2.0, 2.0, 2.0, 0.0, 0.0, 0.0, 2.0, 0.0, 0.0]}, {"minimum_eV": 3.23, "height_A": -1.09, "nearest_neighbours_A": {"Se": [2.22, 2.29], "Mo": [2.56, 2.63, 2.84]}}, {"hop": "climbed", "top_eV": 3.38, "images_height_A": [-1.09, -1.51, -1.83, -1.99, -2.21, -2.96, -3.69, -4.52], "images_eV": [3.23, 3.4, 2.75, 2.87, 3.01, 2.19, 1.33, 1.18], "images_cell_moment_muB": [0, 0, 0, 0, 0, 0, 0, 0], "its_dips_relaxed": [{"minimum_eV": 2.73, "height_A": -1.89, "nearest_neighbours_A": {"Se": [2.21, 2.27, 2.58], "Mo": [2.6, 2.83, 2.96]}}]}, {"minimum_eV": 1.18, "height_A": -4.52, "nearest_neighbours_A": {"Se": [3.42, 3.43, 3.47]}}, {"hop": "not climbed, as it looked far lower than the highest"}, {"minimum_eV": 1.16, "height_A": -4.35, "nearest_neighbours_A": {"Se": [3.28, 3.29, 3.32]}}], "crosses_this_far_from_the_axis_A": 1.9, "higher_paths_tops_eV": [4.11, 4.14]}, "structures": {"about": "Cartesian positions in Å, from r²SCAN+rVV10, of the guest and of 24 of the sheet's atoms about its way.", "cell": [[14.866, 8.583, 0.0], [-14.866, 8.583, 0.0], [0.0, 0.0, 17.0]], "empty": ["Mo 3.26 -1.88 -0.04", "Mo 1.57 0.90 -0.10", "Se 3.19 0.00 1.62", "Se 3.29 0.02 -1.70", "Mo -1.57 0.90 -0.10", "Se 0.00 0.00 -1.81", "Se -1.60 2.76 1.62", "Se -1.66 2.84 -1.70", "Mo 0.00 3.77 -0.04", "Se 1.60 2.76 1.62", "Se 1.66 2.84 -1.70", "Mo -1.64 -4.75 0.00", "Mo -3.26 -1.88 -0.04", "Se -1.59 -2.76 1.62", "Se -1.63 -2.86 -1.70", "Mo 1.64 -4.75 0.00", "Mo 0.00 -1.81 -0.10", "Se 1.59 -2.76 1.62", "Se 1.63 -2.86 -1.70", "Se -4.91 -2.83 1.65", "Se -4.95 -2.86 -1.65", "Mo -4.93 0.95 0.00", "Se -3.19 0.00 1.62", "Se -3.29 0.02 -1.70"], "landing_from_above": ["Zn 0.00 0.00 1.67", "Mo 3.29 -1.90 -0.02", "Mo 1.68 0.97 -0.07", "Se 3.26 0.00 1.65", "Se 3.33 0.00 -1.70", "Mo -1.69 0.97 -0.08", "Se 0.00 0.00 -1.68", "Se -1.63 2.83 1.64", "Se -1.66 2.89 -1.70", "Mo 0.00 3.79 -0.02", "Se 1.63 2.83 1.65", "Se 1.66 2.88 -1.70", "Mo -1.66 -4.76 0.00", "Mo -3.29 -1.90 -0.02", "Se -1.63 -2.82 1.65", "Se -1.67 -2.88 -1.70", "Mo 1.66 -4.76 0.00", "Mo 0.00 -1.94 -0.08", "Se 1.63 -2.82 1.65", "Se 1.67 -2.88 -1.70", "Se -4.94 -2.85 1.65", "Se -4.96 -2.86 -1.65", "Mo -4.95 0.95 0.00", "Se -3.26 0.00 1.65", "Se -3.33 -0.01 -1.70"], "landing_from_below": ["Zn -0.01 -2.03 -4.43", "Mo 3.27 -1.88 -0.04", "Mo 1.57 0.90 -0.10", "Se 3.19 0.00 1.62", "Se 3.30 0.03 -1.70", "Mo -1.57 0.90 -0.10", "Se 0.00 0.01 -1.82", "Se -1.60 2.76 1.62", "Se -1.67 2.84 -1.70", "Mo 0.00 3.77 -0.04", "Se 1.60 2.76 1.62", "Se 1.67 2.84 -1.70", "Mo -1.64 -4.75 0.00", "Mo -3.27 -1.88 -0.04", "Se -1.59 -2.76 1.60", "Se -1.64 -2.87 -1.71", "Mo 1.64 -4.75 0.00", "Mo 0.00 -1.82 -0.12", "Se 1.58 -2.76 1.60", "Se 1.64 -2.87 -1.71", "Se -4.91 -2.83 1.65", "Se -4.96 -2.86 -1.65", "Mo -4.93 0.96 0.01", "Se -3.19 0.00 1.61", "Se -3.30 0.03 -1.70"], "top_of_the_path": ["Zn -1.03 -1.60 -0.14", "Mo 3.63 -2.16 0.01", "Mo 1.61 1.35 -0.20", "Se 3.06 -0.03 1.54", "Se 3.26 -0.07 -1.66", "Mo -1.61 1.02 -0.12", "Se 0.02 0.15 -1.84", "Se -1.58 2.81 1.62", "Se -1.69 2.90 -1.74", "Mo -0.02 3.87 -0.08", "Se 1.58 2.94 1.64", "Se 1.64 3.12 -1.88", "Mo -1.79 -4.83 0.00", "Mo -3.52 -1.95 -0.04", "Se -1.83 -2.96 1.67", "Se -1.94 -3.03 -1.79", "Mo 1.73 -4.82 0.02", "Mo 1.36 -1.10 -0.11", "Se 1.74 -2.87 1.65", "Se 1.84 -2.96 -1.70", "Se -5.06 -2.90 1.69", "Se -5.13 -2.92 -1.68", "Mo -4.96 0.94 0.02", "Se -3.22 0.00 1.59", "Se -3.36 0.01 -1.69"]}, "run_times": ["relaxation with r²SCAN+rVV10 in our DFT code (3 atoms): 7 s on 8 vCPUs (AMD EPYC).", "starting structures, relaxed by the learned potential PET-MAD-S 1.6 (80 atoms): 46 s on 4 vCPUs (AMD EPYC).", "r²SCAN+rVV10 relaxations in our DFT code, with searches for lower electronic states, 24 runs (80 to 81 atoms): 147 to 2,551 s each on 16 vCPUs (AMD EPYC, AMD EPYC 9755, Intel Xeon, Intel Xeon 6975P-C).", "a search for resting places and paths, by the learned potential PET-MAD-S 1.6 (81 atoms): 1,048 s on 8 vCPUs (Intel Xeon).", "r²SCAN+rVV10 climbing elastic band in our DFT code, with a search for lower electronic states at its top, 4 runs (81 atoms): 1,264 to 4,028 s each on 16 vCPUs (AMD EPYC, Intel Xeon).", "single points in our DFT code, with searches for lower electronic states, by r²SCAN+rVV10, rev-vdW-DF2, RPBE, 5 runs (1 to 81 atoms): 27 to 2,968 s each on 16 vCPUs (AMD EPYC, AMD EPYC 9755, Intel Xeon).", "HSE06+rVV10 single point in our DFT code, started from r²SCAN+rVV10's, with searches for lower electronic states, 3 runs (81 atoms): 2,303 to 5,035 s each on 16 vCPUs (Intel Xeon).", "single points in our DFT code, with searches for lower electronic states, by r²SCAN+rVV10 (80 atoms): 593 s on 16 vCPUs (Intel Xeon).", "HSE06+rVV10 single point in our DFT code, started from r²SCAN+rVV10's, with searches for lower electronic states (1 atoms): 12 s on one H200.", "HSE06+rVV10 single point in our DFT code, started from r²SCAN+rVV10's, with searches for lower electronic states (80 atoms): 50 s on one H100.", "r²SCAN+rVV10 relaxation of the solid metal in our DFT code (2 atoms): 20 s on 8 vCPUs (AMD EPYC)."]}